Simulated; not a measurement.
{"formula": "HgF2", "space_group": "Fm-3m", "property": "relaxed structure and ground state", "method": {"name": "PBEsol", "program": "dft", "in_general": "The crystal is relaxed with density functional theory in a plane-wave PAW code, using PBEsol, a GGA functional, with spin. DFT starts from a learned potential's guess (PET-MAD or PET-OMat) where that lies near the starting structure, and from the starting structure too where the guess goes far. A few collinear magnetic orders are tried wherever a moment survives, and the relaxation keeps the starting symmetry unless such an order lowers it. All this is at 0 K, for perfectly ordered crystals, without zero-point energy, spin–orbit coupling, a Hubbard U or long-range dispersion forces."}, "structure": {"cell": {"a": 5.539}, "sites": [["Hg", "4a", 0, 0, 0], ["F", "8c", 0.25, 0.25, 0.25]], "relaxed_in": "PBEsol", "starting_structure": "a measured one from the Crystallography Open Database", "before_relaxation": {"space_group": "Fm-3m", "cell": {"a": 5.54}, "sites": [["Hg", "4a", 0, 0, 0], ["F", "8c", 0.25, 0.25, 0.25]]}}, "values": {"volume_Å3_per_atom": 14.16, "density_g_per_cm3": 9.33, "formation_energy_eV_per_atom": -1.406, "band_gap_eV": 0.8, "least_direct_gap_eV": 0.8, "magnetic_order": "none"}, "measured": ["Measured at an unlisted temperature: a = 5.540 Å (Ebert and Woitinek, Zeitschrift für anorganische und allgemeine Chemie, 1933; COD 1010580). Cells that old were often given in kX units, and so may be 0.2% too short. The relaxed volume is 0.1% smaller."], "notes_on_the_results": {"notes": ["Relaxed HgF₂: space group Fm-3m, 3 atoms in the primitive cell, 14.16 Å³ per atom, 9.33 g/cm³", "Neighbours: Hg has 8 F at 2.40 Å [HgF₈ cube]. F has 4 Hg at 2.40 Å. The shortest Hg–Hg distance is 3.92 Å.", "Formation energy: −1.406 eV per atom, from solid Hg (space group R-3m) and F₂ molecules.", "Magnetism: no moments survive from a start with parallel spins.", "Band gap (PBEsol): 0.80 eV, direct, at Γ."]}, "run_times": {"this_calculation": ["PBEsol single point, 2 runs (3 atoms): 1 s (6×6×6 k-mesh, spin-polarised) and 1 s (1,024 k-points) on 4 vCPUs (AMD EPYC).", "PBEsol relaxation, 2 runs (3 atoms): 2 s (1,024 k-points, 2 steps) and 3 s (432 k-points, 4 steps) on 4 vCPUs (AMD EPYC).", "PBEsol single point with band energies, 2 runs (3 atoms, 8×8×8 k-mesh): 2 s (bands at 108 k-points) and 2 s (bands at 2 k-points) on 4 vCPUs (Intel Xeon).", "Together these used 44 vCPU-seconds."]}}